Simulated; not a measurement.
{"step": "Zn(C2H5)2Cl* + Rh(CO)2* → Rh(C2H5)(CO)2* + Zn(C2H5)Cl*", "face": "Rh(111)", "about": "Part of a network of reactions for the thermal atomic layer deposition of Rh on itself. The slab was cut from the crystal at rev-vdW-DF2's lattice (a = 3.811 Å), and is 6.6 Å thick, with its lowest 50% of atoms held. In rev-vdW-DF2's tests of this slab with Cl, CO and an adatom, a finer k-mesh than the energies' moved an energy of adsorption by up to 0.01 eV (0.6%), a wider cell (where the site was the same) by 0.04 eV (2.1%), and more held layers by 0.06 eV (3.0%), where the percentages are of those energies' mean size. The clean slab has no moment in rev-vdW-DF2, but r²SCAN+rVV10 has a magnetic state that is 3 meV an atom lower, which isn't used.", "method": "Plane-wave PAW DFT in our DFT code. rev-vdW-DF2 made the structures and vibrations, from starts that learned potentials proposed, and r²SCAN+rVV10, optB88-vdW and RPBE are single points on those structures. optB88-vdW is close kin to rev-vdW-DF2, so their agreement shows little, and RPBE has no dispersion, so it binds large fragments too weakly. A star marks what is adsorbed. Each fragment is alone in its cell on a clean face, where a film that grows is crowded and rough. Energies are electronic, with no zero-point energy unless they say so. The slab is Rh100, with its lowest 50 atoms held, in a cell of 1.57 nm² by 25 Å, with a dipole correction. Its k-mesh is 2×2 shifted for structures and 3×3 for energies, which are extrapolated from a Gaussian smearing of 0.2 eV. Each energy had a search for lower electronic states. rev-vdW-DF2's also tested for a magnet, and the other methods have spin only where it found one. Wavenumbers are with the slab held still, so by the reduced mass the stretch of a bond to one of its atoms is too low, by up to about half where that atom is much the lighter. Reactants and products are each at their lowest found, and apart, from runs that aren't among those timed here. Atoms count as bonded within 1.22 times the sum of their covalent radii plus 0.1 Å, and hollows of different stacking aren't told apart.", "search": "The learned potential PET-MAD began 36 scans and 80 guesses with the bonds half made, and refined the lowest. Another learned potential climbed from 32 copies of the lowest tops. DFT tried 1 of the lowest paths, and a lower one may exist. Moves between sites and conformers are taken to be faster than the step. One calculator jumped between all these structures, which is the likely cause of any warning on its trajectory's energy.", "known_errors": ["Against 15 barriers of small molecules on Ru, Rh, Ir and NiAl, derived from measurements (three are those of functionals that match molecular beams, one of them RPBE), the mean absolute error was 0.41 eV (46% of the mean size) in rev-vdW-DF2, 0.50 (55%) in r²SCAN+rVV10, 0.35 (39%) in optB88-vdW and 0.16 (18%) in RPBE. On average rev-vdW-DF2 put the 7 from the gas 0.56 eV (77%) too low, the 5 splittings on the surface 0.29 eV (31%) too low and the 3 recombinations 0.28 eV (22%) too high. In rev-vdW-DF2, 29 differences between them of over 0.2 eV (0.87 on average) were 58% off, and 86% had the right sign. So rev-vdW-DF2 missed our pass mark (0.2 eV and 25%, with differences under 50% off and 85% right in sign). RPBE met it. Trends between faces are barely tested. No measured case had a halogen, a precursor or a large ligand, or was on Mo or a silicide.", "In all 26 whole reactions that were checked against tabulated enthalpies (of metal halides, carbonyls and RuO₄), all four methods put the way from the gaseous precursor to the film too far uphill, by a mean 1.6 to 1.9 eV a molecule (47% to 57% of the mean size). Their spread doesn't show this error, and how it's shared among the steps is unknown.", "A random 162 steps were searched again on PET-MAD alone, about three times as hard and from another seed. In rev-vdW-DF2 its top was over 0.1 eV lower (about 14% of a typical barrier) in 24, and that much higher in 11. Only 10 of the lower ones were converged saddles that lead to the products, and those were at most 0.5 eV lower.", "As a test of the program alone, VASP made r²SCAN+rVV10 single points on the same structures for 1099 steps of smaller fragments without spin. Its barriers differed from our DFT code's by a mean 0.004 eV (0.6% of their mean size), and by at most 0.03."], "outcome": "On the lowest proposed path DFT couldn't converge this step's saddle, so the barrier is only an estimate, which may be too high or too low. The top is no stationary point: DFT relaxed it with its reacting coordinates held where PET-MAD's path was highest, and with springs on any other bond within the adsorbate that was about to part. Its distances from the slab were held too, as a first relaxation slid away from that point or was otherwise unsound. ", "in_rev-vdW-DF2": {"apart": {"Rh(CO)2*": "Rh to 3 Rh; C to 1 Rh; C to 3 Rh", "Rh(C2H5)(CO)2*": "Rh to 3 Rh; C to 1 Rh; C to 3 Rh"}, "along_the_path": {"before": {"eV_against_the_top_on_the_structures_mesh": -0.03, "parting_Zn1–C2_Å": 2.2, "forming_C2–Rh17_Å": 3.98, "bonded": "Zn to 3 Rh; C to 1 Rh (×2); Cl to 1 Rh; Rh to 3 Rh"}, "top": {"eV_against_the_top_on_the_structures_mesh": 0.0, "parting_Zn1–C2_Å": 3.82, "forming_C2–Rh17_Å": 2.09, "bonded": "Zn to 3 Rh; C to 1 Rh (×3); H to 1 Rh; Rh to 3 Rh"}, "after": {"eV_against_the_top_on_the_structures_mesh": -1.21, "parting_Zn1–C2_Å": 4.3, "forming_C2–Rh17_Å": 2.08, "bonded": "Zn to 3 Rh; C to 1 Rh (×2); Rh to 3 Rh"}}, "at_the_top": {"bonds_to_the_slab_Å": {"Zn1–Rh(s)": [2.51, 2.54, 2.56], "C2–Rh(s)": [2.23], "H4–Rh(s)": [1.72], "C9–Rh(s)": [2.14], "Rh17–Rh(s)": [2.6, 2.62, 2.7], "C20–Rh(s)": [2.29]}, "own_bonds_Å": {"C2–H4": 1.21, "C2–C5": 1.53, "Zn1–C9": 2.33, "C9–C12": 1.53, "Zn1–Cl16": 2.14, "C2–Rh17": 2.09, "Rh17–C18": 1.88, "C18–O19": 1.15, "Rh17–C20": 1.99, "C20–O21": 1.17}, "bader_charge_e": -0.11, "bader_charges_e": {"Zn1": 0.73, "C2": -0.29, "C5": 0.03, "C9": -0.21, "C12": 0.01, "Cl16": -0.57, "Rh17": 0.4, "C18": 0.99, "O19": -1.1, "C20": 0.86, "O21": -1.1}, "work_function_eV": {"clean": 5.42, "with_it": 5.39}, "d_band_centre_of_the_bonded_atoms_when_clean_eV": -1.77, "largest_move_of_a_slab_atom_Å": 0.26, "wavenumbers_cm-1": "88i 21i 31 41 47 51 56 73 81 85 92 106 130 156 157 168 170 204 206 223 227 281 310 361 386 387 390 415 427 448 470 590 612 797 857 927 942 977 1008 1041 1127 1144 1182 1351 1355 1382 1392 1398 1414 1425 1579 1880 1885 1996 2635 2800 2810 2842 2894 2929 2943 2960 2991", "structure_Å": "Zn1 0.00 0.00 2.05; C2 -3.50 1.52 2.24; H3 -3.24 0.72 3.00; H4 -2.38 1.37 1.82; C5 -3.56 2.88 2.93; H6 -4.01 2.80 3.93; H7 -4.17 3.61 2.36; H8 -2.56 3.33 3.04; C9 0.35 2.29 2.31; H10 0.22 3.39 2.18; H11 -0.50 2.02 2.97; C12 1.68 2.03 3.00; H13 1.75 2.64 3.93; H14 2.54 2.32 2.36; H15 1.85 0.98 3.30; Cl16 -0.64 -0.81 3.93; Rh17 -5.19 0.30 2.11; C18 -6.24 1.38 3.24; O19 -6.88 2.06 3.92; C20 -6.38 -1.28 2.25; O21 -6.91 -2.13 2.84; Rh(s) -1.34 -0.66 -0.01; Rh(s) 1.42 -0.64 0.01; Rh(s) 0.09 1.75 0.25; Rh(s) -2.69 1.69 0.16; Rh(s) -6.71 -0.63 0.08; Rh(s) -3.98 -0.67 0.00; Rh(s) -5.35 1.79 -0.03"}}, "notes": ["Zn(C2H5)2Cl* has no energy, as it relaxed to Zn(C2H5)* + C2H5* + Cl*.", "Zn(C2H5)Cl* has no energy, as it relaxed to Zn(C2H5)* + Cl*.", "Whatever has over nine atoms other than H is in a wider cell than the rest. Each energy is taken against its own cell's clean slab.", "Past the top further bonds part, to give Rh(C2H5)(CO)2* + ZnCl* + C2H5*, so the path doesn't end at the equation's products, and any backward rate follows only from detailed balance."], "doubts": ["Some of these results are doubtful; see the notes after them."], "notes_on_the_results": {"doubts": ["Rh(CO)2* has a ligand that touches its Rh only by another atom than the usual C, which is 2.59 Å away.", "Rh(C2H5)(CO)2* has a ligand that touches its Rh only by another atom than the usual C, which is 2.68 Å away."]}, "run_times": ["a search for a fragment's poses with the learned potential PET-MAD (116 atoms): 1,454 s on 16 vCPUs (AMD EPYC).", "a search for a step's saddles with the learned potential PET-MAD (121 atoms): 7,408 s on 16 vCPUs (Intel Xeon).", "rev-vdW-DF2 search for a saddle and its ends in our DFT code, with the learned potential PET-MAD choosing the steps (121 atoms): 4,912 s on 16 vCPUs (AMD EPYC).", "rev-vdW-DF2 relaxation of a slab in our DFT code (100 atoms): 59 s on 16 vCPUs (AMD EPYC).", "rev-vdW-DF2 single point on a slab in our DFT code, with a search for lower electronic states, 3 runs (100 to 121 atoms): 37 to 901 s each on 16 vCPUs (AMD EPYC).", "r²SCAN+rVV10 single point on a slab in our DFT code, with a search for lower electronic states, 2 runs (100 to 121 atoms): 352 to 541 s each on 16 vCPUs (AMD EPYC, Intel Xeon).", "optB88-vdW single point on a slab in our DFT code, with a search for lower electronic states, 2 runs (100 to 121 atoms): 75 to 145 s each on 16 vCPUs (AMD EPYC).", "RPBE single point on a slab in our DFT code, with a search for lower electronic states, 2 runs (100 to 121 atoms): 57 to 135 s each on 16 vCPUs (AMD EPYC).", "searches for saddles and their ends with a learned potential, and not DFT (121 atoms): 27 s on one shared H100.", "rev-vdW-DF2 relaxation of a held top in our DFT code, with the learned potential PET-MAD choosing the steps (121 atoms): 236 s on 16 vCPUs (AMD EPYC).", "rev-vdW-DF2 force constants of an adsorbate by finite differences in our DFT code, 4 runs (121 atoms): 1,231 to 6,129 s each on 16 vCPUs (AMD EPYC, Intel Xeon)."]}